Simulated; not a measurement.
{"formula": "YMg7", "space_group": "P-6m2", "property": "plasma frequency and Fermi velocity", "method": {"name": "r²SCAN", "program": "The DFT code and BoltzTraP2 26.3.1", "known_error": "In our tests on 28 metals, its plasma frequencies missed the measured ones by 13% in the median and were mostly too high, most of all in the magnets Fe and FeSn, at 1.7 and 2.6 times the measured."}, "notes": ["BoltzTraP2 interpolated the bands from 572 irreducible k-points. The sums over the Fermi surface are at 300 K, without spin–orbit coupling. The plasma frequency is Drude's, unscreened. All electrons are taken to have one mean free path λ, which isn't calculated. Correlations that make electrons heavier are left out."], "caution": "The crystal's structure or ground state is in some doubt; see the notes after the results.", "values": {"plasma_frequency_eV": 4.51, "rms_fermi_velocity_1e5_m_per_s": 5.94, "resistivity_times_mean_free_path_1e-16_ohm_m2": 15.0, "lowest_plasma_frequency_eV": 4.26, "highest_plasma_frequency_eV": 4.63, "resistivity_times_mean_free_path_along_best_axis_1e-16_ohm_m2": 14.4, "resistivity_times_mean_free_path_along_worst_axis_1e-16_ohm_m2": 16.5}, "structure": {"cell": {"a": 6.604, "c": 5.146}, "sites": [["Y", "1a", 0, 0, 0], ["Mg", "1d", "1/3", "2/3", 0.5], ["Mg", "3j", 0.5038, 0.4962, 0], ["Mg", "3k", 0.8297, 0.1703, 0.5]], "relaxed_in": "r²SCAN", "starting_structure": "a calculated one from the Materials Project"}, "ground_state": {"method": "r²SCAN", "program": "dft", "energy_above_hull_meV_per_atom": 53, "magnetic_order": "none"}, "notes_on_the_results": {"notes": ["The plasma frequency is 4.63 eV in the ab plane and 4.26 along c, with a root mean square of 4.51. On their own k-mesh, these sums have 0.54 states per eV and atom at the Fermi level.", "The resistivity times λ is 14.4 × 10⁻¹⁶ Ω m² in the ab plane and 16.5 along c, with a harmonic mean of 15.0.", "The remaining notes are on the crystal's structure and ground state.", "Another structure of this formula, one from Alexandria in space group I4/mmm, lies 42 meV per atom below the crystal."]}, "run_times": {"this_property": ["r²SCAN single point with band energies, 2 runs (8 atoms, 288 k-points): 26 s (bands at 40 k-points) and 30 s (bands at 98 k-points) on 4 vCPUs (Intel Xeon).", "r²SCAN single point with band energies, 5 runs (8 atoms, 288 k-points): from 8 s (bands at 320 k-points) to 17 s (bands at 240 k-points) on 16 vCPUs, summing to 52 s.", "BoltzTraP2, band interpolation and Boltzmann transport, 4 runs (8 atoms, 7 bands): from 8 s (240 irreducible k-points) to 11 s (572 irreducible k-points) on 4 vCPUs (Intel Xeon), summing to 37 s.", "Together these used 20 vCPU-minutes."]}}